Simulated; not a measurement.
{"formula": "PuSbTe", "space_group": "P4/nmm", "property": "band gap", "method": {"name": "HSE06, without phonons or spin–orbit coupling", "program": "dft", "known_error": "In our tests HSE06 left no gap in two magnets that are measured to have one of about 1 eV or more."}, "notes": ["The calculation keeps the crystal's symmetry, so it could miss a gap that needs orbitals or charges to order, or atoms to pair.", "The remaining notes are on the crystal's structure and ground state.", "A partly filled 5f shell has several states in r²SCAN, and a calculation can end in one that is up to 0.1 eV per atom above the lowest, with another gap and another ranking of the magnetic orders. In our tests, r²SCAN's volumes for metals with moments on plutonium ran from 6% too small to 10% too large.", "The ground state's moments on plutonium are the spins alone, without the orbital moments that spin–orbit coupling brings. The real moments on plutonium, and their order, may be quite different, and in many such metals they vanish.", "DFT can miss strong correlation in the 5f bands of plutonium, so the real states at the Fermi level may be quite different.", "r²SCAN+rVV10 can give a metal moments that are too large, or that the real one lacks, and can choose the wrong order."], "structure": {"origin_choice": 2, "cell": {"a": 4.324, "c": 9.202}, "sites": [["Pu", "2c", 0.25, 0.25, 0.2778], ["Sb", "2a", 0.75, 0.25, 0], ["Te", "2c", 0.25, 0.25, 0.6337]], "relaxed_in": "r²SCAN+rVV10", "starting_structure": "a calculated one from the Materials Project"}, "values": {"band_gap_eV": 0.0}, "ground_state": {"method": "r²SCAN+rVV10", "program": "dft", "energy_above_hull_meV_per_atom": 0, "band_gap_eV": 0.0, "band_gap_with_spin_orbit_eV": 0.0, "magnetic_order": "antiferromagnetic"}, "notes_on_the_results": {"notes": ["The valence and conduction bands overlap, by at least 0.14 eV."]}, "run_times": {"this_property": ["HSE06 single point with band energies (12 atoms, 50 k-points, bands at 13 k-points, spin-polarised): 16 min on 16 vCPUs (AMD EPYC).", "HSE06 single point with band energies, 3 runs (12 atoms, 50 k-points, bands at 13 k-points, spin-polarised): 4.8 to 18 min each on 32 vCPUs (AMD EPYC), summing to 39 min.", "PBEsol+U single point, 3 runs (12 atoms, 16 k-points, spin-polarised): 12 to 24 s each on 4 vCPUs (AMD EPYC), summing to 57 s.", "PBEsol+U search for the lowest filling of the orbitals (12 atoms, 16 k-points, spin-polarised, light settings): 74 s on 4 vCPUs (AMD EPYC).", "HSE06 single point with band energies, with its SCF unconverged, 2 runs (12 atoms, 50 k-points, bands at 13 k-points, spin-polarised): 1.7 to 1.9 min each on 32 vCPUs (AMD EPYC).", "Together these used 27 vCPU-hours."]}}